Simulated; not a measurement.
{"formula": "CaZr4Pd5", "space_group": "P4/mmm", "property": "electric field gradients and quadrupole couplings", "method": {"name": "r²SCAN", "program": "our DFT code", "known_error": "In our tests on 74 crystals, 83 quadrupole couplings of various elements lay typically 10% from the measured ones, and within 25% four times in five, though small ones can be far off."}, "notes": ["The gradients are for atoms at rest. Vzz is the tensor's principal value of largest size. A coupling is the size of eQVzz/h, for the isotope's tabulated quadrupole moment Q (Stone, IAEA, INDC(NDS)-0833, 2021). A site's number counts its element's sites in the structure's order."], "caution": "Some of these results are doubtful; see the notes after them.", "values": {"sites": {"Ca": {"Vzz_1e21_V_per_m2": -2.76, "asymmetry": 0.0, "Vzz_axis": "along c (towards a neighbouring Zr)", "isotope": "43Ca", "quadrupole_coupling_size_MHz": 2.72, "highest_NQR_line_MHz": 0.583}, "Zr1": {"Vzz_1e21_V_per_m2": 2.25, "asymmetry": 0.0, "isotope": "91Zr", "quadrupole_coupling_size_MHz": 9.56, "highest_NQR_line_MHz": 2.87}, "Zr2": {"Vzz_1e21_V_per_m2": 2.25, "asymmetry": 0.0, "isotope": "91Zr", "quadrupole_coupling_size_MHz": 9.57, "highest_NQR_line_MHz": 2.87}, "Pd1": {"Vzz_1e21_V_per_m2": -2.84, "asymmetry": 0.0, "isotope": "105Pd", "quadrupole_coupling_size_MHz": 45.4, "highest_NQR_line_MHz": 13.6}, "Pd2": {"Vzz_1e21_V_per_m2": -5.61, "asymmetry": 0.0, "isotope": "105Pd", "quadrupole_coupling_size_MHz": 89.5, "highest_NQR_line_MHz": 26.8}, "Pd3": {"Vzz_1e21_V_per_m2": -4.99, "asymmetry": 0.0, "isotope": "105Pd", "quadrupole_coupling_size_MHz": 79.6, "highest_NQR_line_MHz": 23.9}}}, "structure": {"cell": {"a": 3.446, "c": 16.429}, "sites": [["Ca", "1a", 0, 0, 0], ["Zr", "2g", 0, 0, 0.2128], ["Zr", "2g", 0, 0, 0.4071], ["Pd", "1d", 0.5, 0.5, 0.5], ["Pd", "2h", 0.5, 0.5, 0.132], ["Pd", "2h", 0.5, 0.5, 0.3138]], "relaxed_in": "r²SCAN", "starting_structure": "a calculated one from the Alexandria database"}, "ground_state": {"method": "r²SCAN", "program": "our DFT code", "energy_above_hull_meV_per_atom": 61, "magnetic_order": "none"}, "notes_on_the_results": {"notes": ["The gradient at Pd1, Pd2 and Pd3 is what is left of large parts that cancel. In our repeats of gradients over 0.3 × 10²¹ V/m² that passed our other checks, our DFT code's and VASP's sizes differed by over a quarter at 3 of 36 sites of Pd and 12 of 55 of Pt.", "At Zr1, Zr2, Pd1, Pd2 and Pd3, a coarser mesh of k-points may change the gradient by up to a quarter, or by 0.04 × 10²¹ V/m² where it is small."]}, "run_times": {"this_property": ["Our DFT code, r²SCAN single point with electric field gradients (10 atoms, 2,028 k-points): 18 s on 16 vCPUs (AMD EPYC).", "Our DFT code, r²SCAN single point with electric field gradients (10 atoms, 972 k-points): 36 s on 4 vCPUs (AMD EPYC).", "Together these used 7.2 vCPU-minutes."]}}